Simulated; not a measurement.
{"formula": "ThCu2Sn2", "space_group": "P4/nmm", "property": "Seebeck coefficient against doping and temperature", "of": {"carriers": "holes"}, "method": {"name": "Boltzmann equation at a constant relaxation time, on r²SCAN's bands with spin–orbit coupling", "program": "The DFT code and BoltzTraP2 26.3.1", "known_error": "In our tests on six undoped semimetals at 300 K, it had the wrong sign in four, and missed the measured coefficients by 9 to 177 μV/K. In later tests with the DFT code on ScAs and WSi₂, whose bands overlap by over 1 eV, it had the right signs, and missed their small coefficients by up to 7 μV/K. Our only test on a doped crystal whose bands overlap by over 0.1 eV in r²SCAN was Cu₃SbSe₄, which is really a semiconductor, and there it missed measured coefficients by up to 340 μV/K."}, "notes": ["BoltzTraP2 interpolated the bands from 673 k-points that symmetry leaves distinct, and misses further points near the edges by about 13 meV.", "Each mass is that of one parabolic band with as many holes and the same conductivity or Seebeck coefficient. Those are of the holes alone, and count the undoped crystal's own among them.", "The values without an axis are for grains of all orientations side by side.", "While one sign of carrier conducts, the coefficient depends on how the relaxation time changes with energy, and not on its length. The second set of values has scattering in proportion to the density of states, which in doped crystals missed measurements by more, nearly always falling short, and sometimes had the wrong sign. Among undoped semimetals it had the measured sign in CoSi, NbP, NbAs, TaAs and ScAs, but on r²SCAN's bands not in Fe₂VAl.", "Doping only moves the Fermi level in the static crystal's bands, which is crude at 10²¹ per cm³. Phonon drag and polarons are left out, and whether the crystal can be so doped or so heated isn't calculated.", "The remaining notes are on the crystal's structure and ground state.", "r²SCAN puts grey tin, the reference for Sn, about 0.1 eV per atom too far below white tin, the metal (against the real difference in Mehl et al., arXiv:2010.07168). So a metal's formation energy can be about 0.1 eV too high for each Sn atom, as our fit to measured intermetallics also finds, with a wide scatter. That changes its energy above the hull only where elemental Sn is a competing phase."], "caution": "Some of these results are doubtful; see the notes after them.", "values": {"seebeck_coefficient_microvolt_per_K": null}, "structure": {"origin_choice": 2, "cell": {"a": 4.439, "c": 10.545}, "sites": [["Th", "2c", 0.25, 0.25, 0.2394], ["Cu", "2a", 0.75, 0.25, 0], ["Cu", "2c", 0.25, 0.25, 0.6356], ["Sn", "2b", 0.75, 0.25, 0.5], ["Sn", "2c", 0.25, 0.25, 0.872]], "relaxed_in": "r²SCAN", "starting_structure": "a calculated one from the Materials Project"}, "ground_state": {"method": "r²SCAN", "program": "dft", "energy_above_hull_meV_per_atom": 12, "magnetic_order": "none"}, "notes_on_the_results": {"notes": ["The interpolation misses further points near the edges by about 13 meV, which is more than our check allows. So the figures are only a guide, and aren't counted as this crystal's values.", "The undoped crystal's own electrons and holes change the coefficient by 10 μV/K or more up to 10²¹ per cm³ at 300 K, up to 10²¹ at 600 K and up to 10²¹ at 900 K, and the second set's often at heavier doping and lower temperature too. Those values, of which some even have their sign reversed, hang on the overlap, and on giving electrons and holes the same relaxation time. r²SCAN can close a real gap.", "The bands have an overlap of 0.62 eV, against an overlap of 0.69 eV without spin–orbit coupling. A narrow gap or an overlap can change much with the method, and these results with it. r²SCAN puts empty f bands too low and filled ones too high, so these results would be unreliable if the narrow f bands of Th lay near a band edge, which this calculation doesn't tell.", "Within 0.3 eV of their top, the valence bands have maxima at Z (one valley). Valleys with a barrier of under 15 meV between them count as one.", "If the real crystal has a gap, even HSE06 may leave it too narrow or closed, since the structure was relaxed without one, which can move the bonds that set it.", "The undoped values hang on the overlap, and the coefficient above all on the assumption that electrons and holes have the same relaxation time.", "The highest power factor is sought among the dopings of 10¹⁷ to 10²¹ per cm³ that give the coefficient the carriers' own sign, and leave the Fermi level within 0.5 eV of the overlap. At 300, 600 and 900 K it is still rising at one of those limits. At 300, 600 and 900 K its coefficient is under 100 μV/K in size, so the carriers' own conduction of heat would leave a poor thermoelectric.", "The remaining notes are on the crystal's structure and ground state.", "Learned potentials relaxed some other structures of this formula and put them higher, and DFT didn't calculate them, so one may still be lower."]}, "run_times": {"this_property": ["r²SCAN+SOC single point with band energies, 6 runs (10 atoms, 256 k-points): from 24 s (bands at 30 k-points) to 55 s (bands at 133 k-points) on 16 vCPUs (AMD EPYC), summing to 4.7 min.", "BoltzTraP2, band interpolation and Boltzmann transport (10 atoms, 15 bands, 673 irreducible k-points): 15 s on 4 vCPUs (Intel Xeon).", "BoltzTraP2, band interpolation and search for valleys (10 atoms, 15 bands, 673 irreducible k-points): 13 s on 4 vCPUs (AMD EPYC).", "Together these used 77 vCPU-minutes."]}}